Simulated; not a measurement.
{"formula": "VMoNi", "space_group": "P4/nmm", "property": "electric field gradients and quadrupole couplings", "method": {"name": "r²SCAN", "program": "our DFT code", "known_error": "In our tests on 74 crystals, 83 quadrupole couplings of various elements lay typically 10% from the measured ones, and within 25% four times in five, though small ones can be far off."}, "notes": ["The gradients are for atoms at rest. Vzz is the tensor's principal value of largest size. A coupling is the size of eQVzz/h, for the isotope's tabulated quadrupole moment Q (Stone, IAEA, INDC(NDS)-0833, 2021).", "The gradient at Ni is less sure than the known error says. In our repeats of gradients over 0.3 × 10²¹ V/m² that passed our other checks, our DFT code's and VASP's sizes differed by over a quarter at 17 of 48 sites of Ni and 12 of 44 of Ir, against 4% of all others."], "caution": "Some of these results are doubtful; see the notes after them.", "values": {"sites": {"V": {"Vzz_1e21_V_per_m2": -0.31, "asymmetry": 0.0, "Vzz_axis": "along c (towards a neighbouring Ni)", "isotope": "51V", "quadrupole_coupling_size_MHz": 0.392, "highest_NQR_line_MHz": 0.084}, "Mo": {"Vzz_1e21_V_per_m2": 0.61, "asymmetry": 0.0, "isotope": "95Mo", "quadrupole_coupling_size_MHz": 0.322, "highest_NQR_line_MHz": 0.097}, "Ni": {"Vzz_1e21_V_per_m2": -1.12, "asymmetry": 0.0, "isotope": "61Ni", "quadrupole_coupling_size_MHz": 4.37, "highest_NQR_line_MHz": 2.19}}}, "structure": {"origin_choice": 2, "cell": {"a": 3.048, "c": 8.467}, "sites": [["V", "2c", 0.25, 0.25, 0.2203], ["Mo", "2c", 0.25, 0.25, 0.5928], ["Ni", "2c", 0.25, 0.25, 0.9217]], "relaxed_in": "r²SCAN", "starting_structure": "a calculated one from the Alexandria database"}, "ground_state": {"method": "r²SCAN", "program": "our DFT code", "energy_above_hull_meV_per_atom": 61, "magnetic_order": "none"}, "notes_on_the_results": {"notes": ["By Löwdin's projections, V's d orbitals hold 3.92 electrons, and dxy + dx²−y² − (dxz + dyz)/2 − dz² is −0.09, with z along the axis of Vzz. These counts move charge from anions to cations, so they compare only between sites with like neighbours, and to about 0.03 electron. A positive imbalance makes Vzz more positive, but uneven p orbitals, which aren't counted, often outweigh it.", "At Mo and Ni, a coarser mesh of k-points may change the gradient by up to a quarter, or by 0.04 × 10²¹ V/m² where it is small."]}, "run_times": {"this_property": ["Our DFT code, r²SCAN single point with electric field gradients (6 atoms, 5,054 k-points): 15 s on 16 vCPUs (AMD EPYC).", "Our DFT code, r²SCAN single point with electric field gradients (6 atoms, 2,250 k-points): 24 s on 4 vCPUs (AMD EPYC).", "Our DFT code, r²SCAN single point (6 atoms, 1,024 k-points): 17 s on 4 vCPUs (AMD EPYC).", "Together these used 6.7 vCPU-minutes."]}}